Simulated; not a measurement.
{"formula": "K3Yb(SO4)3", "space_group": "Cc", "property": "effective masses", "method": {"name": "r²SCAN without spin–orbit coupling or phonons, as the bare bands' conductivity masses, averaged over each edge's carriers at 300 K", "program": "The DFT code and BoltzTraP2 26.3.1"}, "notes": ["A carrier's mass is the harmonic mean over directions.", "The distance to the next band is the least at one k-point, among the states within 0.1 eV of the edge.", "A density-of-states mass is that of one band with both spins which would hold as many carriers.", "Spin–orbit coupling on its heavy atoms can change the masses markedly.", "The moments are held in their order, which a real crystal may have lost at 300 K. Another order, even of nearly the same energy, can halve or double a heavy mass.", "Values are capped at 50 mₑ. A heavier mass is only rough, and the interpolation's noise can make it far too light.", "Coordinates of k are in the reciprocal axes of the conventional cell.", "The remaining notes are on the crystal's structure and ground state.", "r²SCAN binds trivalent Yb too weakly, by about 0.6 eV for each Yb atom beyond its usual error, and divalent YbCl₂ by 0.4, in our tests against measurement. It also puts Yb's filled 4f levels too high, which narrows the gap of a compound of divalent Yb or closes it.", "Beside the open 4f shell of trivalent Ce, Eu or Yb, the gap in r²SCAN usually opens at the 4f levels, and was 4 to 8 times too narrow in our tests on five oxides.", "With spin–orbit coupling a gap in r²SCAN is usually too narrow, so it needn't be nearer the real one than the gap without.", "r²SCAN can choose the wrong magnetic order, or give one to a crystal that really has none."], "caution": "Some of these results are doubtful; see the notes after them.", "structure": {"cell": {"a": 10.318, "b": 14.966, "c": 9.028, "beta": 124.23}, "sites": [["K", "4a", 0, 0.018, 0], ["K", "4a", 0.0975, 0.4363, 0.9063], ["K", "4a", 0.139, 0.2444, 0.2454], ["Yb", "4a", 0.3298, 0.1584, 0.8912], ["S", "4a", 0.2453, 0.357, 0.6268], ["S", "4a", 0.3202, 0.0603, 0.5216], ["S", "4a", 0.4927, 0.31, 0.2406], ["O", "4a", 0.0662, 0.1461, 0.6567], ["O", "4a", 0.0808, 0.3335, 0.4787], ["O", "4a", 0.1222, 0.1918, 0.9359], ["O", "4a", 0.1588, 0.0622, 0.3628], ["O", "4a", 0.247, 0.4436, 0.7036], ["O", "4a", 0.3051, 0.2874, 0.7695], ["O", "4a", 0.322, 0.0681, 0.6872], ["O", "4a", 0.3399, 0.3561, 0.5524], ["O", "4a", 0.357, 0.3598, 0.2062], ["O", "4a", 0.3918, 0.0296, 0.0367], ["O", "4a", 0.4162, 0.1303, 0.5155], ["O", "4a", 0.4482, 0.2166, 0.175]], "relaxed_in": "r²SCAN", "starting_structure": "a calculated one from the Materials Project"}, "values": {"electron_mass_mₑ": "over 50", "electron_masses_by_direction_mₑ": {"at 3° from c": "over 50", "along b": "over 50", "at 3° from the normal to the bc plane": "over 50"}, "electron_density_of_states_mass_mₑ": 15, "effective_density_of_conduction_states_at_300_K_per_cm3": 1.4e+21, "conduction_bottom_at": "Γ", "distance_to_the_next_conduction_band_of_its_spin_eV": 0.0, "distance_to_the_conduction_bottom_of_the_other_spin_eV": "over 5", "hole_mass_mₑ": 36, "hole_masses_by_direction_mₑ": {"at 10° from [101]": 22, "along [10−1]": 33, "along b": "over 50"}, "hole_density_of_states_mass_mₑ": 11, "effective_density_of_valence_states_at_300_K_per_cm3": 8.9e+20, "valence_top_at": "zone-boundary point k = (0.5, 0.5, 0)", "distance_to_the_next_valence_band_of_its_spin_eV": 0.0, "distance_to_the_valence_top_of_the_other_spin_eV": 0.08}, "ground_state": {"method": "r²SCAN", "program": "dft", "energy_above_hull_meV_per_atom": 0, "magnetic_order": "ferromagnetic", "kind_of_order_is_decided_in_this_method": false}, "notes_on_the_results": {"notes": ["Electrons, whose edge lies at Γ: 89 mₑ at 3° from c, 240 along b and 460 at 3° from the normal to the bc plane, with a harmonic mean of 170. Their density-of-states mass, that of one band with both spins which would hold as many carriers as all their valleys do, is 14.7 mₑ. At the edge's own wavevector, the next band of its spin lies 0.05 eV higher. Among the states within 0.1 eV of the edge, that vertical distance falls to zero. The other spin's edge lies about 5.29 eV higher.", "Holes, whose edge lies at the zone-boundary point k = (0.5, 0.5, 0): 22.2 mₑ at 10° from [101], 32.7 along [10−1] and 140 along b, with a harmonic mean of 36.2. Their density-of-states mass, that of one band with both spins which would hold as many carriers as all their valleys do, is 10.8 mₑ. At the edge's own wavevector, the next band of its spin lies 0.05 eV lower. Among the states within 0.1 eV of the edge, that vertical distance falls to zero. The other spin's edge lies about 0.08 eV lower.", "HSE06 puts the valence top at Γ, so the holes' masses may differ from these.", "The gap of these bands, 0.89 eV, is well under HSE06's, 4.37, so their edges may be other states than the real ones, or have other shapes.", "The remaining notes are on the crystal's structure and ground state.", "Learned potentials relaxed some other structures of this formula and put them higher, and DFT didn't calculate them, so one may still be lower.", "The magnetic order is undecided, since the lowest states are too close to rank with confidence.", "The ground state's band edges weren't searched for again with spin–orbit coupling, so its gap with that may be too wide."], "on_the_method": {"known_error": "We have no test on magnets or on bands as narrow as its electrons' and holes', whose masses depend strongly on the functional, and whose real carriers often hop as small polarons."}}, "run_times": {"this_property": ["r²SCAN single point with band energies, 4 runs (38 atoms, 4×4×4 k-mesh, spin-polarised): from 1.8 min (bands at 33 k-points) to 9.3 min (bands at 320 k-points) on 16 vCPUs (AMD EPYC), summing to 21 min.", "BoltzTraP2, band interpolation and Boltzmann transport (38 atoms, 30 bands, 53 irreducible k-points): 8 s on 4 vCPUs (Intel Xeon).", "Together these used 5.6 vCPU-hours."]}}